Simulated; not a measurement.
{"formula": "Tl2BaMo2O8", "space_group": "R-3m", "property": "Bader charges", "method": {"name": "r²SCAN, with Bader's analysis of the density", "program": "our DFT code", "known_error": "In our tests on over 100 crystals, our DFT code's and VASP's mean charges of an element differed by 0.01 e in the median, and by about 0.3 e at most, in perchlorates, where our DFT code's match a calculation with all the electrons."}, "notes": ["A Bader charge is not an oxidation state: in a salt it's usually smaller, and in an alloy it also counts how the atoms share the space.", "Our own script averages the atoms' charges, and gives any maximum of the density on a bond between two like atoms of a non-metal or metalloid to those atoms.", "The values leave out spin–orbit coupling.", "The remaining notes are on the crystal's structure and ground state.", "In a wide-gap oxide of Ti, V, Nb, Ta, Mo or W, the gap in r²SCAN is typically 0 to 15% below the measured edge of absorption, by our tests."], "structure": {"cell": {"a": 6.061, "c": 22.039}, "sites": [["Tl", "6c", 0, 0, 0.1944], ["Ba", "3a", 0, 0, 0], ["Mo", "6c", 0, 0, 0.4018], ["O", "6c", 0, 0, 0.322], ["O", "18h", 0.1602, 0.8398, 0.5727]], "relaxed_in": "r²SCAN", "starting_structure": "a calculated one from the Materials Cloud three-dimensional crystals database, as copied in the data set Massive Atomic Diversity"}, "values": {"mean_charges_e": {"Tl": 0.84, "Ba": 1.69, "Mo": 2.66, "O": -1.09}, "mean_basin_volumes_Å3": {"Tl": 26.5, "Ba": 25.0, "Mo": 11.1, "O": 16.7}}, "ground_state": {"method": "r²SCAN", "program": "our DFT code", "energy_above_hull_meV_per_atom": 12, "magnetic_order": "none"}, "run_times": {"this_property": ["Our DFT code, r²SCAN single point with Bader charges (13 atoms, 196 k-points): 18 s on 4 vCPUs (AMD EPYC)."]}}